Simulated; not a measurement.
{"formula": "YbBiBr6", "space_group": "R3", "property": "one free layer's structure and bands, and the energy to peel it off the crystal", "method": {"name": "r²SCAN+rVV10, with HSE06 for the gap that is marked so", "program": "dft", "known_error": "Layers with moments or a Hubbard U are all but untested against measurement, and in our tests of r²SCAN+rVV10 on others its exfoliation energies lay within the wide scatter of measurements for three crystals and 35% under the one measurement for a fourth, the gaps of 11 monolayers were on average a fifth narrower than tunnelling spectra give on a substrate (which itself narrows them), and the ionisation energies of three dichalcogenides were within 0.15 eV of the usual values on a substrate, so that with the narrow gaps their affinities came out 0.4 to 0.6 eV too large, while wide-gap BN's ionisation energy was 1.5 eV too small. Those tests were all without HSE06."}, "notes": ["The gap is called direct or indirect in the zone of the layer's magnetic cell.", "X lies along the layer's a, and Y along its b.", "The f electrons may fill other orbitals in each run in HSE06 or with spin–orbit coupling, which isn't checked, so those gaps are less sure.", "The layer's other figures leave out spin–orbit coupling.", "The free layer keeps the order of spins that it has within the crystal, and no other was tried.", "With f moments and little or no gap, the free layer can settle with other f orbitals filled than the crystal has, which isn't checked directly, and which probably made an exfoliation energy about 75% too large in one test.", "The shortest contact between the crystal's layers is Br–Br.", "The layer was relaxed with about 14 Å of vacuum between its images, keeping its symmetry, and wasn't tested for distortions or unstable vibrations. Its cell is converged to about 0.3% by its stress, with any steps made between relaxations in fixed cells.", "The space group and the ground state are the bulk crystal's, as are the sizes of the errors in the later notes, though their warnings about the method hold for the layer too.", "The remaining notes are on the crystal's structure and ground state.", "r²SCAN binds trivalent Yb too weakly, by about 0.6 eV for each Yb atom beyond its usual error, and divalent YbCl₂ by 0.4, in our tests against measurement. It also puts Yb's filled 4f levels too high, which narrows the gap of a compound of divalent Yb or closes it.", "Beside the open 4f shell of trivalent Ce, Eu or Yb, the gap in r²SCAN+rVV10 usually opens at the 4f levels, and was 4 to 8 times too narrow in our tests on five oxides.", "r²SCAN+rVV10 can choose the wrong magnetic order, or give one to a crystal that really has none."], "caution": "Some of these results are doubtful; see the notes after them.", "values": {"exfoliation_energy_meV_per_Å2": 10.8, "exfoliation_energy_meV_per_atom": 59, "layer_band_gap_eV": 0.24, "layer_gap_is_direct": null, "layer_least_direct_gap_eV": 0.24, "layer_least_direct_gap_at": "Y", "layer_band_gap_hse06_eV": 2.28, "layer_band_gap_with_spin_orbit_eV": 0.19, "layer_ionisation_energy_eV": 7.41, "layer_electron_affinity_eV": 7.18, "layer_magnetic_order": "antiferromagnetic", "layer_thickness_between_outermost_nuclei_Å": 3.24, "layer_strain_when_freed_percent": {"least": -0.6, "greatest": 0.2}, "layer_spacing_in_the_crystal_Å": 6.22, "shortest_contact_between_layers_Å": 3.84}, "structure": {"free_layer": {"layer_group_in_its_standard_setting": "c211", "cell": {"a": 7.043, "b": 12.3, "gamma": 90.0}, "columns": ["element", "x", "y", "height_Å", "moment_within_its_sphere_μB"], "atoms": [["Yb", 0.0, 0.9994, 0.0, 0.79], ["Yb", 0.5, 0.4994, 0.0, -0.79], ["Bi", 0.0, 0.6668, 0.0, -0.01], ["Bi", 0.5, 0.1668, 0.0, 0.01], ["Br", 0.3179, 0.005, -1.622, 0.03], ["Br", 0.8179, 0.505, -1.622, -0.03], ["Br", 0.3504, 0.3376, -1.619, -0.01], ["Br", 0.8504, 0.8376, -1.619, 0.01], ["Br", 0.3363, 0.6576, -1.599, -0.03], ["Br", 0.8364, 0.1576, -1.599, 0.03], ["Br", 0.1636, 0.1576, 1.599, 0.03], ["Br", 0.6636, 0.6576, 1.599, -0.03], ["Br", 0.1496, 0.8376, 1.619, 0.01], ["Br", 0.6496, 0.3376, 1.619, -0.01], ["Br", 0.1821, 0.505, 1.622, -0.03], ["Br", 0.6821, 0.005, 1.622, 0.03]], "relaxed_in": "r²SCAN+rVV10"}, "bulk_crystal": {"cell": {"a": 7.085, "c": 18.667}, "sites": [["Yb", "3a", 0, 0, 0], ["Bi", "3a", 0, 0, 0.3325], ["Br", "9b", 0.0091, 0.3481, 0.7513], ["Br", "9b", 0.0126, 0.6668, 0.5822]], "relaxed_in": "r²SCAN+rVV10", "starting_structure": "a guess, made by putting other elements into another crystal's structure, and relaxing or resizing it with learned potentials"}}, "ground_state": {"method": "r²SCAN+rVV10", "program": "dft", "energy_above_hull_meV_per_atom": 1, "magnetic_order": "antiferromagnetic"}, "notes_on_the_results": {"notes": ["The layer's gap comes out indirect, with its valence top at Y and its conduction bottom at S, but by under 0.1 eV, too little for the method to settle.", "In HSE06, by the DFT code, at the same positions and without spin–orbit coupling, the layer's gap is 2.28 eV. The crystal's gap in HSE06 is 2.22 eV.", "In the DFT code's r²SCAN+rVV10, the layer's gap is 0.19 eV with spin–orbit coupling and 0.24 eV without. The gaps alone don't show whether it has inverted the bands. The run with the coupling was started with the spins along the layer's normal.", "The cell given is the layer's magnetic one, with 2 times the area of its chemical cell."]}, "run_times": {"this_property": ["r²SCAN+rVV10 single point, 10 runs (16 atoms, spin-polarised): from 24 s to 2.1 min (both of those: 90 k-points) on 16 vCPUs, summing to 9.5 min.", "r²SCAN+rVV10 relaxation in a fixed cell, 5 runs (16 atoms, 15 k-points, spin-polarised, cell with vacuum): from 22 s to 50 s (both of those: 4 steps) on 16 vCPUs, summing to 2.9 min.", "r²SCAN+rVV10 single point with band energies, 5 runs (16 atoms, spin-polarised, cell with vacuum): from 40 s (8 k-points, bands at 12 k-points) to 2.9 min (15 k-points, bands at 64 k-points) on 16 vCPUs, summing to 8.6 min.", "HSE06 single point with band energies, 2 runs (16 atoms, spin-polarised): 14 min (18 k-points, bands at 6 k-points) and 45 min (4 k-points, bands at 4 k-points, cell with vacuum) on 32 vCPUs (Intel Xeon).", "r²SCAN+rVV10+SOC single point with band energies, 2 runs (16 atoms, 8 k-points, cell with vacuum): 46 s (bands at 12 k-points) and 2.7 min (with a search for the band edges over many further k-points) on 16 vCPUs.", "Together these used 38 vCPU-hours."]}}